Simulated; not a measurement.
{"property": "core-level binding energies and their shifts (XPS)", "molecule": "W(NtBu)2(NMe2)2", "molecule_name": "bis(tert-butylimido)bis(dimethylamido)tungsten", "structure_from": "One conformer of a single free molecule, which r²SCAN+rVV10 in our DFT code relaxed from the learned potential OrbMol's. Some such vapours are largely dimers, and some of these compounds may never have been made.", "series": ["Core levels of compounds of W, as free molecules, changing the ligands"], "definition": "A binding energy is the energy that takes one electron out of that atom's core shell, with the other electrons relaxed and the nuclei held, as in the main line of an X-ray photoelectron spectrum (XPS). It counts from the vacuum level. A shift is this line less the other, so that a positive one is a higher binding energy. Its initial-state part is the change in the depth of the shell's Kohn–Sham level without a hole, and its final-state part is the rest, which is negative where the hole is better screened. Satellites, multiplets and vibrations are left out.", "method": "Plane-wave PAW DFT in VASP 6.6.1, in r²SCAN, HSE06, RPBE and PBEsol, all on that one structure, with a cutoff of 450 eV, real-space projectors, Gaussian smearing of 0.05 eV and a cube 20 Å wide, with the Coulomb kernel cut off. The PAW files are W_sv_GW, C, N_GW and H. Each energy is the difference of two self-consistent total energies, with and without the hole (ΔSCF). The hole is spherical and has no spin, and the rest of the core is frozen. The runs have no spin. The electron leaves the molecule. With a hole the bands' fillings are held, with few or no empty bands, so VASP's warnings of too few bands and of their order are expected. The energy is minimised until a step gains under 3 meV, or for at most 40 steps (twice, if those still gain over 30), in PBEsol from the ground state's orbitals, and then in each other functional from the last one's. That aims at the state which grows out of the ground state, though where the hole pulls an empty level down, electrons can drift into it. Charges are Bader's, from critic2, and count the hole's own. They're only a rough guide to a shift, since a hole makes its atom's basin swell, and the border between two atoms of one element moves easily.", "scale": "The calculation gives only differences, so each functional is made to match one measured line of each element, which no shift depends on: W 4f7/2 at 31.4 eV from the Fermi level in tungsten (as given by the X-Ray Data Booklet), with HSE06 made to match r²SCAN on a smaller cell of it; C 1s at 290.84 eV in CH4 gas (as given by Wang and Chong, 2025); N 1s at 405.52 eV in NH3 gas (as given by Jana and Herbert, 2023).", "known_errors": "Our lab check was on free molecules. r²SCAN missed 90 measured shifts between two gases or two atoms of one by 0.14 eV on average, or 7% of their mean size (HSE06 by 0.16 eV, RPBE by 0.21 eV and PBEsol by 0.17 eV), and by 0.8 at most, and had the right sign in 86 of the 86 of 0.2 eV or more. That met our own marks. It didn't cover all of this molecule's elements. A transition metal's own line in a compound is less sure: r²SCAN missed 6 measured shifts of Ti, Cr, Fe and Co between gases by 0.45 eV on average, or 18% (HSE06 by 0.30 eV). The scale of W is set in a metallic crystal, and carries over to other materials less well. On such scales r²SCAN's binding energies of gases were off from measurements by -0.1 to +0.1 eV for Sn, -1.2 to -0.3 eV for Ti, -1.1 to -0.3 eV for Cr, +0.3 to +0.4 eV for Fe and +0.2 to +0.9 eV for Co (at most 0.3%), and no other element was tested. A distance between such a line and another element's has that error too, and shifts between like compounds should be surer. On the molecules by which we chose the PAW files, r²SCAN's shifts differed on average from those of all-electron PySCF, whose whole core relaxes, by 0.07 eV for W (1%; 4 molecules; 0.03 eV in the final-state part alone), 0.05 eV for C (1%; 10 molecules; 0.03 eV in the final-state part alone) and 0.04 eV for N (1%; 8 molecules; 0.02 eV in the final-state part alone). A line also depends on its structure: bonds 0.02 Å shorter moved one molecule's Hf 4f by 0.22 eV.", "lines": [{"line": "W 4f7/2", "atom": "W1", "which_is": "W bonded to 4 N", "atoms_like_it_with_itself": 1, "bond_lengths_ang": {"N": [1.77, 1.77, 1.96, 1.97]}, "binding_energy_eV": {"r²SCAN": 38.14, "HSE06": 38.31, "RPBE": 37.86, "PBEsol": 37.87}, "shifts": [{"from": "free WF6's W bonded to 6 F", "eV": {"r²SCAN": -7.73, "HSE06": -8.13, "RPBE": -7.32, "PBEsol": -7.31}, "initial-state_part_in_r²SCAN_eV": -6.3, "final-state_part_in_r²SCAN_eV": -1.43}], "in_r²SCAN": {"bader_charge_without_and_with_the_hole_e": [2.41, 2.14]}}, {"line": "C 1s", "atom": "C2", "which_is": "C bonded to 3 H and C", "atoms_like_it_with_itself": 6, "bond_lengths_ang": {"H": [1.09, 1.09, 1.09], "C": [1.53]}, "binding_energy_eV": {"r²SCAN": 289.85, "HSE06": 289.88, "RPBE": 289.81, "PBEsol": 289.88}, "shifts": [{"from": "free CH4's C bonded to 4 H", "eV": {"r²SCAN": -1.0, "HSE06": -0.96, "RPBE": -1.03, "PBEsol": -0.96}, "initial-state_part_in_r²SCAN_eV": 0.09, "final-state_part_in_r²SCAN_eV": -1.09}], "in_r²SCAN": {"bader_charge_without_and_with_the_hole_e": [0.03, -1.08]}}, {"line": "C 1s", "atom": "C3", "which_is": "C bonded to N and 3 C", "atoms_like_it_with_itself": 2, "bond_lengths_ang": {"N": [1.44], "C": [1.53, 1.53, 1.53]}, "binding_energy_eV": {"r²SCAN": 290.98, "HSE06": 291.08, "RPBE": 290.91, "PBEsol": 291.1}, "shifts": [{"from": "free CH4's C bonded to 4 H", "eV": {"r²SCAN": 0.14, "HSE06": 0.24, "RPBE": 0.07, "PBEsol": 0.26}, "initial-state_part_in_r²SCAN_eV": 1.67, "final-state_part_in_r²SCAN_eV": -1.53}], "in_r²SCAN": {"bader_charge_without_and_with_the_hole_e": [0.46, -0.64]}}, {"line": "N 1s", "atom": "N4", "which_is": "N bonded to C and W", "atoms_like_it_with_itself": 2, "bond_lengths_ang": {"C": [1.44], "W": [1.77]}, "binding_energy_eV": {"r²SCAN": 402.06, "HSE06": 402.13, "RPBE": 401.97, "PBEsol": 402.28}, "shifts": [{"from": "free NH3's N bonded to 3 H", "eV": {"r²SCAN": -3.46, "HSE06": -3.39, "RPBE": -3.55, "PBEsol": -3.24}, "initial-state_part_in_r²SCAN_eV": -0.39, "final-state_part_in_r²SCAN_eV": -3.07}], "in_r²SCAN": {"bader_charge_without_and_with_the_hole_e": [-1.23, -1.12]}}, {"line": "C 1s", "atom": "C5", "which_is": "C bonded to 3 H and N", "atoms_like_it_with_itself": 4, "bond_lengths_ang": {"H": [1.09, 1.1, 1.1], "N": [1.45]}, "binding_energy_eV": {"r²SCAN": 290.86, "HSE06": 290.88, "RPBE": 290.77, "PBEsol": 290.83}, "shifts": [{"from": "free CH4's C bonded to 4 H", "eV": {"r²SCAN": 0.02, "HSE06": 0.04, "RPBE": -0.07, "PBEsol": -0.01}, "initial-state_part_in_r²SCAN_eV": 1.01, "final-state_part_in_r²SCAN_eV": -0.99}], "in_r²SCAN": {"bader_charge_without_and_with_the_hole_e": [0.39, -0.76]}}, {"line": "N 1s", "atom": "N6", "which_is": "N bonded to 2 C and W", "atoms_like_it_with_itself": 2, "bond_lengths_ang": {"C": [1.45, 1.45], "W": [1.97]}, "binding_energy_eV": {"r²SCAN": 403.32, "HSE06": 403.38, "RPBE": 403.26, "PBEsol": 403.49}, "shifts": [{"from": "free NH3's N bonded to 3 H", "eV": {"r²SCAN": -2.2, "HSE06": -2.14, "RPBE": -2.26, "PBEsol": -2.03}, "initial-state_part_in_r²SCAN_eV": 0.28, "final-state_part_in_r²SCAN_eV": -2.48}], "in_r²SCAN": {"bader_charge_without_and_with_the_hole_e": [-1.27, -1.18]}}], "agreement_of_the_functionals": {"shifts_whose_sign_they_agree_on": 4, "shifts_whose_sign_they_disagree_on": 0, "other_shifts_within_0.1_eV_of_zero_in_one_or_more": 2, "their_mean_span": "0.29 eV, or 12% of the shifts' mean size"}, "structure": {"about": "In Å. The atoms with lines are numbered.", "atoms": ["W1 0.00 0.00 0.00", "C2 -2.17 3.13 -0.24", "C3 -1.54 2.37 -1.42", "N4 -0.96 1.15 -0.94", "C5 2.46 -1.51 -0.91", "N6 1.17 -0.95 -1.26", "C 0.82 1.77 3.40", "C 1.69 1.60 2.15", "C 3.05 1.01 2.54", "C 1.88 2.95 1.46", "N 1.04 0.68 1.26", "H 0.66 0.81 3.89", "H -0.16 2.17 3.12", "H 1.29 2.45 4.11", "H 3.67 0.88 1.65", "H 3.57 1.67 3.23", "H 2.92 0.04 3.02", "H 0.92 3.37 1.18", "H 2.48 2.82 0.55", "H 2.40 3.65 2.12", "C -0.44 3.23 -2.06", "C -2.61 2.04 -2.46", "H 0.33 3.46 -1.32", "H 0.03 2.68 -2.88", "H -0.85 4.16 -2.45", "H -2.94 2.51 0.23", "H -1.41 3.36 0.51", "H -2.63 4.06 -0.58", "H -2.17 1.48 -3.29", "H -3.07 2.95 -2.85", "H -3.39 1.42 -2.01", "C 0.85 -1.17 -2.66", "H 0.78 -2.24 -2.89", "H -0.10 -0.70 -2.91", "H 1.63 -0.74 -3.31", "H 2.47 -2.60 -1.07", "H 2.70 -1.30 0.13", "H 3.26 -1.08 -1.54", "C -0.97 -1.92 2.12", "N -1.27 -1.21 0.89", "C -2.60 -1.50 0.41", "H 0.02 -1.66 2.49", "H -1.01 -3.01 1.97", "H -1.71 -1.67 2.90", "H -2.81 -0.93 -0.50", "H -3.35 -1.25 1.17", "H -2.71 -2.57 0.18"]}, "run_times": ["the ground state of a molecule in VASP, in PBEsol and then RPBE and then r²SCAN and then HSE06 (47 atoms): 861 s on 16 vCPUs (AMD EPYC).", "a core hole of a molecule in VASP, in PBEsol and then RPBE and then r²SCAN and then HSE06, 6 runs (47 atoms): 474 to 837 s each on 16 vCPUs (AMD EPYC, Intel Xeon)."]}